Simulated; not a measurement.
{"formula": "C15H12N2OS", "space_group": "P-1", "property": "spin–orbit splittings at the band edges", "method": {"name": "r²SCAN with spin–orbit coupling", "program": "dft", "known_error": "In our tests on 11 semiconductors with no atom heavier than tellurium, r²SCAN's split-off energies were typically 5% under the measured ones (in Carrier and Wei, arXiv:cond-mat/0403409), while its gaps are usually too narrow, and its spin splittings have had only one test against measurement (Sakano et al., arXiv:1205.3005)."}, "notes": ["The bands, and so the gap, were made self-consistent with spin–orbit coupling, with no atom moved.", "The crystal has an inversion, which with time reversal keeps every level twofold, so no band's spins are split.", "Coordinates of k are in the reciprocal axes of the conventional cell.", "The remaining notes are on the crystal's structure and ground state.", "In a crystal of molecules, the gap in r²SCAN+rVV10 was typically 35 to 45% narrower than by G₀W₀ in our tests."], "structure": {"cell": {"a": 6.382, "b": 9.5, "c": 10.118, "alpha": 85.35, "beta": 87.76, "gamma": 78.94}, "sites": [["C", "2i", 0.06, 0.3266, 0.0744], ["C", "2i", 0.1074, 0.2438, 0.9662], ["C", "2i", 0.0796, 0.16, 0.556], ["C", "2i", 0.0763, 0.9674, 0.725], ["C", "2i", 0.1422, 0.9837, 0.2519], ["C", "2i", 0.1388, 0.7923, 0.4204], ["C", "2i", 0.1523, 0.599, 0.5925], ["C", "2i", 0.1749, 0.4294, 0.2766], ["C", "2i", 0.1898, 0.2372, 0.4539], ["C", "2i", 0.1869, 0.0382, 0.6291], ["C", "2i", 0.2231, 0.3453, 0.1556], ["C", "2i", 0.2509, 0.864, 0.3242], ["C", "2i", 0.3178, 0.1802, 0.9375], ["C", "2i", 0.4337, 0.2842, 0.1242], ["C", "2i", 0.4815, 0.2021, 0.0156], ["H", "2i", 0.0191, 0.7712, 0.0968], ["H", "2i", 0.0715, 0.5331, 0.2531], ["H", "2i", 0.1035, 0.6222, 0.9038], ["H", "2i", 0.1582, 0.8729, 0.7821], ["H", "2i", 0.2277, 0.0412, 0.1777], ["H", "2i", 0.3231, 0.4453, 0.3178], ["H", "2i", 0.3526, 0.1138, 0.8544], ["H", "2i", 0.355, -0.0007, 0.6078], ["H", "2i", 0.4012, 0.6382, 0.4749], ["H", "2i", 0.4207, 0.826, 0.3095], ["H", "2i", 0.3543, 0.8467, 0.007], ["H", "2i", 0.4415, 0.6991, 0.8124], ["O", "2i", 0.3807, 0.2067, 0.4276], ["N", "2i", 0.0622, 0.3542, 0.3822], ["N", "2i", 0.2425, 0.6738, 0.4948], ["S", "2i", 0.3005, 0.4567, 0.6758]], "relaxed_in": "r²SCAN+rVV10", "starting_structure": "a measured one from the Crystallography Open Database"}, "values": {"r²SCAN_gap_without_the_coupling_eV": 2.83, "r²SCAN_gap_with_the_coupling_eV": 2.83, "valence_top_at": "zone-boundary point k = (0, 0.5, 0.5)", "conduction_bottom_at": "zone-boundary point k = (0.5, 0, 0)", "valence_spin_splitting_meV": 0, "valence_spin_splitting_coefficient_α_eV_Å": 0, "conduction_spin_splitting_meV": 0, "conduction_spin_splitting_coefficient_α_eV_Å": 0}, "ground_state": {"method": "r²SCAN+rVV10", "program": "dft", "energy_above_hull_meV_per_atom": 175, "magnetic_order": "none"}, "notes_on_the_results": {"notes": ["Without the coupling, neither edge is a threefold level that lies clear of the other bands, so no split-off energy is given.", "The remaining notes are on the crystal's structure and ground state.", "Its volume ends 6% smaller than in the measured structure from which it began. The calculation leaves out thermal and zero-point expansion."]}, "run_times": {"this_property": ["r²SCAN single point, 2 runs (62 atoms): 6 s (18 k-points) and 14 s (72 k-points) on 16 vCPUs (AMD EPYC).", "r²SCAN single point with band energies, 2 runs (62 atoms, 18 k-points): 14 s (bands at 75 k-points) and 16 s (bands at 59 k-points) on 16 vCPUs (AMD EPYC).", "r²SCAN+SOC single point with band energies (62 atoms, 18 k-points, with a search for the band edges over many further k-points): 32 s on 16 vCPUs (Intel Xeon).", "Together these used 22 vCPU-minutes."]}}